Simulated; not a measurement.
{"formula": "Cd2TeS", "space_group": "P-4m2", "property": "Seebeck coefficient against doping and temperature", "of": {"carriers": "holes"}, "method": {"name": "Boltzmann equation at a constant relaxation time, on r²SCAN's bands with spin–orbit coupling and without rVV10", "program": "The DFT code and BoltzTraP2 26.3.1", "known_error": "In our tests on 18 doped crystals with gaps under 1 eV in r²SCAN, it missed 76 measured coefficients by 24 μV/K in the median, and nine in ten by under 100."}, "notes": ["BoltzTraP2 interpolated the bands from 139 k-points that symmetry leaves distinct, and misses further points near the edges by about 1 meV.", "Each mass is that of one parabolic band with as many holes and the same conductivity or Seebeck coefficient. Those are of the holes alone, and count the undoped crystal's own among them.", "The values without an axis are for grains of all orientations side by side.", "While one sign of carrier conducts, the coefficient depends on how the relaxation time changes with energy, and not on its length. The second set of values has scattering in proportion to the density of states, which in doped crystals missed measurements by more, nearly always falling short, and sometimes had the wrong sign.", "Doping only moves the Fermi level in the static crystal's bands, which is crude at 10²¹ per cm³. Phonon drag and polarons are left out, and whether the crystal can be so doped or so heated isn't calculated.", "The remaining notes are on the crystal's structure and ground state.", "Without spin–orbit coupling, a narrow gap in r²SCAN+rVV10 of a compound of Sb, Te, Hg or Tl can be too wide as well as too narrow.", "With spin–orbit coupling a gap in r²SCAN+rVV10 is usually too narrow, so it needn't be nearer the real one than the gap without."], "caution": "Some of these results are doubtful; see the notes after them.", "values": {"net_doping_per_cm3": [1e+18, 1e+19, 1e+20, 1e+21], "seebeck_coefficient_microvolt_per_K": {"300 K": [379, 202, 102, 58], "600 K": [545, 354, 202, 113], "900 K": [487, 461, 284, 151]}, "seebeck_coefficient_with_scattering_by_density_of_states_microvolt_per_K": {"300 K": [285, 108, 20, 6], "600 K": [409, 220, 73, 26], "900 K": [-230, 283, 134, 51]}, "seebeck_coefficient_by_axis_microvolt_per_K": {"a": {"300 K": [372, 195, 99, 62], "600 K": [540, 350, 202, 121], "900 K": [520, 464, 290, 160]}, "c": {"300 K": [418, 238, 115, 39], "600 K": [566, 373, 203, 75], "900 K": [368, 445, 261, 104]}}, "conductivity_over_relaxation_time_1e18_per_ohm_m_s": {"300 K": [0.064, 0.57, 3.8, 30], "600 K": [0.043, 0.41, 3.6, 30], "900 K": [0.041, 0.35, 3.3, 29]}, "conductivity_over_relaxation_time_by_axis_1e18_per_ohm_m_s": {"a": {"300 K": [0.082, 0.72, 4.5, 36], "600 K": [0.052, 0.5, 4.2, 37], "900 K": [0.049, 0.42, 4.0, 36]}, "c": {"300 K": [0.027, 0.27, 2.5, 19], "600 K": [0.024, 0.24, 2.3, 17], "900 K": [0.026, 0.2, 1.9, 14]}}, "undoped_seebeck_coefficient_microvolt_per_K": {"600 K": -442, "900 K": -304}, "undoped_seebeck_coefficient_with_scattering_by_density_of_states_microvolt_per_K": {"600 K": -650, "900 K": -439}, "undoped_seebeck_coefficient_by_axis_microvolt_per_K": {"a": {"600 K": -384, "900 K": -259}, "c": {"600 K": -566, "900 K": -396}}, "undoped_conductivity_over_relaxation_time_1e18_per_ohm_m_s": {"600 K": 0.0015, "900 K": 0.037}, "undoped_conductivity_over_relaxation_time_by_axis_1e18_per_ohm_m_s": {"a": {"600 K": 0.0015, "900 K": 0.037}, "c": {"600 K": 0.0014, "900 K": 0.036}}, "undoped_carriers_of_each_sign_per_cm3": {"600 K": 6300000000000000.0, "900 K": 1.7e+17}, "fermi_level_below_the_valence_band_top_eV": {"300 K": [-0.05, 0.02, 0.13, 0.33], "600 K": [-0.18, -0.05, 0.09, 0.31], "900 K": [-0.34, -0.17, 0.03, 0.28]}, "conductivity_mass_in_electron_masses": {"300 K": [0.44, 0.5, 0.74, 0.93], "600 K": [0.66, 0.68, 0.79, 0.94], "900 K": [0.8, 0.81, 0.86, 0.98]}, "seebeck_mass_in_electron_masses": {"300 K": [0.41, 0.45, 0.8, 2.0], "600 K": [0.75, 0.78, 1.1, 2.1], "900 K": [1.2, 1.2, 1.4, 2.1]}, "highest_power_factor_over_relaxation_time_1e10_W_per_m_K2_s": {"300 K": 10, "600 K": 38, "900 K": 65}, "doping_at_that_power_factor_per_cm3": {"300 K": 1e+21, "600 K": 1e+21, "900 K": 1e+21}, "seebeck_coefficient_at_that_power_factor_microvolt_per_K": {"300 K": 58, "600 K": 113, "900 K": 151}, "with_a_coefficient_of_at_least_100_microvolt_per_K": {"highest_power_factor_over_relaxation_time_1e10_W_per_m_K2_s": {"300 K": 4.1}, "doping_at_that_power_factor_per_cm3": {"300 K": 1e+20}, "seebeck_coefficient_at_that_power_factor_microvolt_per_K": {"300 K": 100}}, "gap_of_these_bands_eV": 0.76}, "structure": {"cell": {"a": 4.388, "c": 6.136}, "sites": [["Cd", "2g", 0, 0.5, 0.2806], ["Te", "1a", 0, 0, 0], ["S", "1c", 0.5, 0.5, 0.5]], "relaxed_in": "r²SCAN+rVV10", "starting_structure": "a calculated one from the Open Quantum Materials Database"}, "ground_state": {"method": "r²SCAN+rVV10", "program": "dft", "energy_above_hull_meV_per_atom": 39, "magnetic_order": "none"}, "notes_on_the_results": {"notes": ["The undoped crystal's own electrons and holes change the coefficient by 10 μV/K or more up to 10¹⁸ per cm³ at 900 K, and the second set's often at heavier doping and lower temperature too. Those values hang on the gap, and on giving electrons and holes the same relaxation time. r²SCAN usually makes a gap too narrow. HSE06 gives these bands a gap of 1.15 eV.", "The bands have a gap of 0.76 eV, against a gap of 0.96 eV without spin–orbit coupling.", "Within 0.3 eV of their top, the valence bands have maxima at Γ (one valley) and at Γ (one valley, 0.20 eV lower).", "The undoped values hang on the gap, and the coefficient above all on the assumption that electrons and holes have the same relaxation time. At 600 K they hold only for a perfect crystal, since a real one's defects can outnumber so few carriers. At 300 K the gap is too wide for the sums to give them.", "The highest power factor is sought among the dopings of 10¹⁷ to 10²¹ per cm³ that give the coefficient the carriers' own sign, and leave the Fermi level within 0.5 eV of the gap. At 300, 600 and 900 K it is still rising at one of those limits. At 300 K its coefficient is under 100 μV/K in size, so the carriers' own conduction of heat would leave a poor thermoelectric.", "The remaining notes are on the crystal's structure and ground state.", "Another structure of this formula, one from Alexandria in space group I-42d, lies 19 meV per atom below the crystal."]}, "run_times": {"this_property": ["r²SCAN single point, 2 runs (4 atoms): 5 s (72 k-points) and 9 s (300 k-points) on 4 vCPUs (AMD EPYC).", "r²SCAN single point with band energies, 2 runs (4 atoms, 245 k-points): 7 s (bands at 3 k-points) and 11 s (bands at 100 k-points) on 4 vCPUs (AMD EPYC).", "r²SCAN+SOC single point with band energies, 3 runs (4 atoms, 150 k-points): from 14 s (bands at 17 k-points) to 20 s (bands at 42 k-points) on 4 vCPUs (AMD EPYC), summing to 50 s.", "r²SCAN+SOC single point with band energies (4 atoms, 150 k-points, bands at 76 k-points): 12 s on 16 vCPUs (AMD EPYC).", "BoltzTraP2, band interpolation and Boltzmann transport (4 atoms, 8 bands, 139 irreducible k-points): 11 s on 4 vCPUs (AMD EPYC).", "BoltzTraP2, band interpolation and search for valleys (4 atoms, 8 bands, 139 irreducible k-points): 10 s on 4 vCPUs (AMD EPYC).", "Together these used 10 vCPU-minutes."]}}